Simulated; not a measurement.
{"formula": "Mg2TiO4", "space_group": "P4_122", "property": "core-level binding energy in X-ray photoemission", "of": {"line": "Ti 2p3/2"}, "method": {"name": "HSE06 without the valence electrons' spin–orbit coupling, with a core electron taken out of one atom in a supercell of 56 atoms, and the valence electrons relaxed (ΔSCF)", "program": "dft", "known_error": "In our tests without moments, this calculation in HSE06 missed 25 measured lines of B to Ti by 0.45 eV on average, mostly on the low side."}, "notes": ["The hole leaves the supercell charged. The DFT code adds 0.65 eV for its periodic images, with the electrons' permittivity of 3.8 to 3.9 that it gives in r²SCAN.", "Counted from the valence band's top, an energy tells as much of that top as of the atom's charge, and a spectrum that is counted from the Fermi level would lie higher.", "The energies are the calculation's own, with no measured line to set their scale. In the supercell, the DFT code's search for a lower state of the electrons was off. Satellites, vibrations and surfaces are left out.", "The remaining notes are on the crystal's structure and ground state.", "In a wide-gap oxide of Ti, V, Nb, Ta, Mo or W, the gap in r²SCAN is typically 0 to 15% below the measured edge of absorption, by our tests."], "values": {"binding_energy_from_the_valence_band_top_eV": 455.16, "counted_from": "the valence band's top"}, "structure": {"cell": {"a": 5.978, "c": 8.395}, "sites": [["Mg", "4a", 0, 0.2484, 0], ["Mg", "4c", 0.2521, 0.2521, 0.375], ["Ti", "4b", 0.5, 0.2365, 0], ["O", "8d", 0.0265, 0.2627, 0.7523], ["O", "8d", 0.2607, 0.4831, 0.9834]], "relaxed_in": "r²SCAN", "starting_structure": "a calculated one from the Materials Cloud three-dimensional crystals database, as copied in the data set Massive Atomic Diversity"}, "ground_state": {"method": "r²SCAN", "program": "dft", "energy_above_hull_meV_per_atom": 5, "magnetic_order": "none"}, "notes_on_the_results": {"notes": ["The same calculation in plain r²SCAN gives 458.01 eV. Part of that difference is the core's own, and alike in all of the element's crystals."]}, "run_times": {"this_property": ["HSE06 single point (28 atoms, 18 k-points): 77 s on 16 vCPUs (Intel Xeon).", "r²SCAN DFPT permittivity and Born charges with their ground state (28 atoms, 36 k-points): 3.6 min on 16 vCPUs (Intel Xeon).", "pydefect, image-charge correction: 1 s on 4 vCPUs (AMD EPYC).", "HSE06 ΔSCF core-level binding energy from a ground state and a spin-polarised core-hole run (56 atoms, 9 k-points): 11 min on 16 vCPUs (AMD EPYC).", "r²SCAN single point (28 atoms, 18 k-points): 9 s on 4 vCPUs (Intel Xeon).", "r²SCAN ΔSCF core-level binding energy from a ground state and a spin-polarised core-hole run (56 atoms, 9 k-points): 65 s on 16 vCPUs (AMD EPYC).", "Together these used 4.5 vCPU-hours."]}}